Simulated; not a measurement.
{"formula": "BaSrMgAsP", "space_group": "Cmc2_1", "property": "refractive index and optical absorption", "method": {"name": "r²SCAN+rVV10 by independent particles, moved to HSE06's gap, without excitons, local fields, phonons or spin–orbit coupling", "program": "dft", "known_error": "In our tests on 54 crystals with direct gaps over 1.2 eV, it missed the refractive index measured below the gap by 3% on average, while Abbe numbers were about a quarter too high, and absorption near the edge was often only half the measured."}, "notes": ["The onsets share the error of HSE06's gap. In our tests on 150 semiconductors to which it gave 1 to 4 eV, HSE06 missed the measured gap by 0.3 eV on average, and was up to about 1 eV too narrow in ionic ones.", "Coordinates of k are in the reciprocal axes of the conventional cell.", "The remaining notes are on the crystal's structure and ground state.", "The gap in r²SCAN+rVV10 is typically 20 to 30% too narrow, by our tests."], "caution": "Some of these results are doubtful; see the notes after them.", "values": {"refractive_index_at_long_wavelengths": 2.74, "electronic_permittivity": 7.49, "refractive_index_at_589_nm": 3.22, "refractive_index_at_589_nm_by_polarisation": {"along a": 3.23, "along b": 3.22, "along c": 3.22}, "birefringence_at_long_wavelengths": 0.013, "birefringence_at_589_nm": 0.011, "abbe_number": null, "onset_of_direct_absorption_at_1_per_μm_eV": 1.95, "onset_above_band_gap_eV": 0.39, "onset_of_direct_absorption_at_10_per_μm_eV": 2.54, "direct_absorption_at_589_nm_per_μm": 1.6, "efficiency_of_an_ideal_solar_cell_0.5_μm_thick_by_direct_absorption_percent": 18.6}, "structure": {"cell": {"a": 4.484, "b": 17.455, "c": 7.426}, "sites": [["Ba", "4a", 0, 0.1996, 0], ["Sr", "4a", 0, 0.0311, 0.3045], ["Mg", "4a", 0, 0.409, 0.155], ["As", "4a", 0, 0.1649, 0.5683], ["P", "4a", 0, 0.4462, 0.5091]], "relaxed_in": "r²SCAN+rVV10", "starting_structure": "a calculated one from the Open Quantum Materials Database"}, "ground_state": {"method": "r²SCAN+rVV10", "program": "dft", "energy_above_hull_meV_per_atom": 3, "magnetic_order": "none"}, "notes_on_the_results": {"notes": ["Every transition is moved up by 0.32 eV, which makes the least direct gap 1.79 eV, as in HSE06. The band gap in HSE06 is 1.56 eV, and without phonons nothing is absorbed between the two.", "The transition across r²SCAN+rVV10's least direct gap, at the zone-boundary point k = (0, 1, 0), is weak: its Kane energy 2|p|²/m is 0.20 eV, as a mean over polarisations (0.00 along a, 0.00 along b and 0.59 along c). The first transition at that point whose mean Kane energy is 1 eV or more lies 0.59 eV higher.", "Some polarisation reaches 1 per μm at 1.84 eV, and at 2.02 eV all of them do, a spread of 0.18 eV. By axis, it is first reached at 1.97 eV along a, 2.02 eV along b and 1.84 eV along c.", "Up to 9 eV, the mean ε₂, smoothed by 0.1 eV, has a peak of 12 at 4.2 eV.", "Light of 589 nm lies above the direct gap, so the index there is the real part of a complex one, which we haven't tested and which can change fast with the wavelength. The mean index rises by 0.6315 from 656 to 486 nm, for an Abbe number of 3.5, which doesn't count, since the crystal absorbs at or near those wavelengths.", "Sunlight (AM1.5G) offers 26.8 mA/cm² above the band gap of 1.56 eV, of which a film 500 nm thick on a mirror, with no reflection at its front, absorbs 16.1 by direct transitions. With only the radiative loss of a perfect absorber with that gap, a film's efficiency would be 18.6%."]}, "run_times": {"this_property": ["HSE06 single point with band energies (10 atoms, 48 k-points, bands at 2 k-points): 23 s on 16 vCPUs (AMD EPYC).", "r²SCAN+rVV10 single point with independent-particle optics (10 atoms, 60 k-points, 30-point k-mesh for the optics, 122 bands, k·p interpolation between the k-points): 70 s on 4 vCPUs (AMD EPYC).", "r²SCAN+rVV10 single point with independent-particle optics (10 atoms, 60 k-points, 1 k-point for the optics, 37 empty bands): 43 s on 4 vCPUs (AMD EPYC).", "Together these used 14 vCPU-minutes."]}}